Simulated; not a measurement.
{"formula": "Bi4SnTe7", "space_group": "P-3m1", "property": "point defect", "of": {"defect": "Te vacancy", "site": ["Te", "2d", "1/3", "2/3", 0.6523]}, "method": {"name": "r²SCAN+rVV10 supercell at one k-point, searched from several starting structures in PBEsol, corrected for its size, and set against HSE06's band edges", "program": "VASP 6.6.1, with our DFT code for the band edges and the permittivity, and pydefect 0.10.1 for the correction", "known_error": "Seven anion vacancies' levels were 0.6 eV from measured ones on average; formation energies were 0.5 eV off for Schottky and Frenkel pairs, nearly all in halides, and a like calculation of neutral oxygen vacancies was 0.8 eV off."}, "notes": ["The remaining notes are on the crystal's structure and ground state.", "Without spin–orbit coupling, the gap in r²SCAN+rVV10 of a compound of Pb, Bi or Po can be far wider than the real one, as it is in PbTe and Bi₂Te₃.", "With spin–orbit coupling a gap in r²SCAN+rVV10 is usually too narrow, so it needn't be nearer the real one than the gap without."], "caution": "Some of these results are doubtful; see the notes after them.", "structure": {"cell": {"a": 4.407, "c": 24.574}, "sites": [["Bi", "2d", "1/3", "2/3", 0.159], ["Bi", "2d", "1/3", "2/3", 0.4172], ["Sn", "1a", 0, 0, 0], ["Te", "1b", 0, 0, 0.5], ["Te", "2c", 0, 0, 0.2281], ["Te", "2d", "1/3", "2/3", 0.6523], ["Te", "2d", "1/3", "2/3", 0.9246]], "relaxed_in": "r²SCAN+rVV10", "starting_structure": "a calculated one from the Materials Project"}, "values": {"host_band_gap_eV": 0.81, "stable_charges": [0], "further_charges_may_be_stable": true, "transition_levels": [], "formation_energy_with_fermi_level_at_valence_band_top_eV": {"0": 1.32}, "formation_energy_with_fermi_level_in_mid_gap_eV": 1.32, "growth_for_these_energies": {"favours_the_defect": "most", "chemical_potentials_from_elements_at_0_K_eV": {"Te": -0.43}, "in_equilibrium_with": ["solid Bi₆SnTe₁₀ (structure by analogy)", "solid Bi₂SnTe₄ from the Materials Project", "solid Bi₄Te₃ from the Materials Project"]}, "opposite_growth": {"chemical_potentials_from_elements_at_0_K_eV": {"Te": 0.0}, "in_equilibrium_with": ["elemental Te"], "adds_to_formation_energy_eV": 0.43}}, "ground_state": {"method": "r²SCAN+rVV10", "program": "our DFT code", "energy_above_hull_meV_per_atom": 1, "magnetic_order": "none"}, "notes_on_the_results": {"notes": ["Charges from +2 to 0 were calculated, in a supercell of 84 atoms whose images lie 11.7 Å apart. There, at one mean-value k-point, away from Γ, VASP relaxed nine defect structures with PBEsol, and then, with r²SCAN+rVV10, the best at each charge that the defect held. A relaxation stops, often at its first step in the second functional, once it is predicted to gain under 4 meV more in the first or 8 meV in the second, and that gain is counted. One that runs out of steps may have up to 50 meV left. The size correction (after Kumagai and Oba) uses a static permittivity taken as 29 to 148 by axis. In our DFT code's perturbation theory with r²SCAN a polar vibration is too near zero in frequency to fix the permittivity, and that vibration is taken as real and very soft. Of three sites it is on the one that is lowest at a charge of +2, by 0.17 and 0.31 eV in PBEsol. Its other charges were started only there, and on another site its levels may differ. Of the four sites that Te has, only three were calculated.", "Aligned by the mean electrostatic potential, HSE06's valence-band top lies 0.14 eV below r²SCAN+rVV10's, and its conduction-band bottom 0.02 eV above r²SCAN+rVV10's, whose gap is 0.66 eV with the supercell's settings. Spin–orbit coupling is left out, and may narrow that gap by up to about 1 eV. Unless it is said below, a deep level stays put while those edges move, so its depth changes by that edge's shift.", "At a charge of +2, its 3 nearest Bi (at first 3.06 Å away) move about 0.25 Å outwards. At a charge of 0, its 3 nearest Bi (at first 3.06 Å away) move by up to 0.2 Å inwards.", "These energies put the crystal 1 meV per atom above its competing phases of other formulas, which is within the functional's error, so it is taken as level with them, which narrows the chemical potentials' range or fixes them.", "The following capture's numbers are only for information, and aren't settled, since the energy of one of its two charges isn't. At a charge of +1 the defect can capture a hole from the valence-band top, which frees 0.62 eV. The atoms then move, by 5.6 amu^½ Å in mass-weighted distance, and give 0.18 eV to phonons, so the emission peaks at 0.44 eV. By the forces that set off that motion, the phonons' mean energy is 9 meV, and so the Huang–Rhys factor is 20. That makes the band 0.10 eV wide at half its height in the cold, and 0.23 eV at 300 K. The two states' parabolas cross 0.26 eV up, which is the classical barrier to capture without light. Any error in HSE06's gap passes into these energies. This capture is at the level (+2/+1), 0.62 eV above the valence-band top and 0.19 eV below the conduction-band bottom. That isn't among the levels above, since the state at a charge of +1 misses being stable by 0.22 eV where it comes nearest. In that state, with one unpaired electron and 33% of the atoms' spin on two Bi, its 3 nearest Bi (at first 3.06 Å away) move about 0.1 Å outwards.", "No run was made at a negative charge, since the search stops where PBEsol shows no level of the defect's own for more electrons, so such a state isn't ruled out. Not every starting structure settled in the search for a distortion that traps an electron at a charge of +2, so a lower state at a charge of +1 may have been missed.", "The charge +1 misses being stable by 0.22 eV. But its hole is taken to move with the valence-band top from r²SCAN to HSE06, which adds 0.14 eV, while those at +2 aren't, in much the same structure. So it may be stable, and its energy and levels aren't settled. Whether a charge more positive than 0 is stable isn't known, since that turns on an energy that this method can't give.", "These numbers aren't settled, and are only for information. With the Fermi level at the valence-band top, the formation energy came out at 0.51 eV at a charge of +2 and 1.14 eV at +1. Counted from the valence-band top, the runs put the level (+2/0) at 0.40 eV.", "The remaining notes are on the crystal's structure and ground state.", "Spin–orbit coupling takes the ground state's density of states at the Fermi level from 0.00 to 0.03 per eV per atom."]}, "run_times": {"this_property": ["Our DFT code, r²SCAN single point, 2 runs (12 atoms): 9 s (25 k-points) and 14 s (144 k-points) on 4 vCPUs (AMD EPYC).", "Our DFT code, r²SCAN single point with band energies (12 atoms, 98 k-points, bands at 39 k-points): 11 s on 16 vCPUs (AMD EPYC).", "Our DFT code, r²SCAN single point with band energies, 2 runs (12 atoms, 98 k-points): 14 s (bands at 3 k-points) and 14 s (bands at 4 k-points) on 4 vCPUs (AMD EPYC).", "Our DFT code, HSE06 single point with band energies (12 atoms, 36 k-points, bands at 5 k-points): 2.5 min on 16 vCPUs (AMD EPYC).", "Our DFT code, r²SCAN DFPT Γ-point phonons, permittivity and Born charges with their ground state (12 atoms, 144 k-points, 288-point k-mesh for the density and further k-points of its own for the field's response): 5.6 min on 16 vCPUs (AMD EPYC).", "pydefect, finite-size charge corrections, 10 runs: 2 to 4 s each on 4 vCPUs, summing to 31 s.", "Its runs, timed or not, include those on the perfect crystal, and any on an element, but not those behind its hull of competing phases."]}}